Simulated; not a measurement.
{"property": "binding energies and charge levels of a defect pair", "host": "silicon", "formula": "Si", "space_group": "Fd-3m", "defect": "Ga on a site of Si next to an interstitial F", "symbol": "Ga_Si–F_i", "method": "The defects' values and the gaps are calculated by DFT, and not measured. The main ones are the hybrid HSE06's, with r²SCAN's beside them where those were obtained. The program is the DFT code, a plane-wave PAW code, at 420 eV, with one mean-value k-point in each supercell. In every functional the cell is held at r²SCAN's lattice, and the host's sites and the distances between them are r²SCAN's. At each charge r²SCAN relaxed many starts in the small cell (sites, bonds made or broken, spins and random moves), and the best of those in the main cell. HSE06 then relaxed the best few at the charges that might be stable, with further starts where a carrier might settle on one atom. In the main cell the lowest states' energies add r²SCAN's change from that k-point to a 2×2×2 mesh. Charged cells have Kumagai and Oba's correction (Phys. Rev. B 89, 195205), by our own code, with the static permittivity. Band edges are the perfect crystal's in the same functional, a hybrid's from a coarse mesh plus r²SCAN's change to a fine one, and they aren't shifted to the measured gap. As a check of the size, r²SCAN's lowest structures were relaxed again in the large cell. There is no spin–orbit coupling, dispersion term or vibrational energy. Each run's spin is collinear and fixed. Open shells with no net spin were tried only on dangling bonds in a covalent crystal, or where some moments had turned over by themselves. Holes on separate anions were mostly tried only with parallel spins, so their net spin is undecided.", "known_error": "Against 60 measured levels of pairs, most of them in Si and none a deep one in an oxide, this method's HSE06 missed by 0.09 eV on average and by at most 0.42, so close levels or spins may be in the wrong order, and 14 of the 60 came out metastable or at or beyond a band's edge. Against 18 measured binding energies HSE06 missed by 0.21 eV on average and by at most 0.74, nearly always binding too strongly. Other functionals' values weren't checked against measurements. Levels in wide-gap oxides and nitrides are probably less sure, since they move with the share of exact exchange. The large cell moved about 95% of r²SCAN's levels and bindings by 0.09 eV or less, though it tends to move a layered host's further. Searching 61 defects again, with three times the random moves, found a lower state in HSE06 for 5 of them, by 0.2 to 0.5 eV, and at 7 of 183 stable charges.", "definitions": "The two parts are nearest neighbours of their kinds of site, and an interstitial lies beside its partner or on an atom beside it. A binding energy is the separate parts' energy less the pair's, so it's positive where they attract. At a fixed charge the parts share it in the cheapest way that their counted states allow, which may leave a hole (h⁺) or an electron (e⁻) to the crystal. At a given Fermi level each has its own stable charge, and electrons come and go at that level. A neutral defect is the lowest of its neutral state and its charged ones with their carriers given to the crystal, at the band's edge or self-trapped. Each charge has the lowest sites, shape and spin that were found for it, so a level may join states on unlike sites. Levels are thermodynamic. Stable charges, structures and unlabelled values are HSE06's. A level at or just beyond an edge is of a localised state, and may lie inside the real gap, above all where HSE06's is too narrow. Another functional's values are for the same charges, from its own valence band, and may lie outside its own gap. They're left out where no such state was obtained in it, or its lowest isn't counted. A state isn't counted if a carrier has over 30% of its weight spread on the far half of the atoms, so shallow, hydrogen-like levels are missing, and such a donor or acceptor shows as charged across the gap. Nor is one in which the host breaks down at an extreme charge, by joining its anions with more holes than the parts bring or by further atoms leaving their sites, though most that have a milder charge's shape do count, as do most pairs with v_O at +2. Such states weren't searched in full. A state's energy is its cell's less the perfect cell's, with its electrons exchanged at the valence band's top and no reservoir for its atoms. Its nearest atoms are in Å from its middle. An atom's moment is the spin in its share of the cell, which can be a neighbour's dangling bond's. A small v is a vacancy.", "notes_with_values_in_HSE06_unless_they_name_another_method": [], "band_gap_eV": {"HSE06": 1.14, "r2SCAN": 0.77}, "binding_energies": {"at_fixed_charge": [{"reaction": "Ga_Si(-1) + F_i(+1) → Ga_Si–F_i(0)", "binding_eV": {"HSE06": 0.85, "r2SCAN": 0.85, "r2SCAN_in_the_large_cell": 0.85}}], "by_fermi_level_in_HSE06": [{"fermi_level": "the valence band's top", "reaction": "Ga_Si(-1) + F_i(+1) → Ga_Si–F_i(0)", "binding_eV": {"HSE06": 0.85}}, {"fermi_level": "mid-gap", "reaction": "Ga_Si(-1) + F_i(+1) → Ga_Si–F_i(0)", "binding_eV": {"HSE06": 0.85}}, {"fermi_level": "the conduction band's bottom", "reaction": "Ga_Si(-1) + F_i(-1) → Ga_Si–F_i(0) + 2 e⁻", "binding_eV": {"HSE06": 0.17}}], "between_neutral_defects_in_HSE06": {"binding_eV": {"HSE06": 1.99}, "with_their_carriers_in_the_crystal": ["Ga_Si(-1)", "F_i(+1)"]}}, "stable_charges_in_HSE06": [0], "charge_transition_levels": [], "parts_alone": {"Ga_Si": {"stable_charges_in_HSE06": [-1], "charge_transition_levels": []}, "F_i": {"stable_charges_in_HSE06": [1, -1], "charge_transition_levels": [{"transition": "(+1/-1)", "above_valence_band_eV": {"HSE06": 0.8, "r2SCAN": 0.55, "r2SCAN_in_the_large_cell": 0.56}, "below_conduction_band_in_HSE06_eV": 0.34}]}}, "states": [{"method": "HSE06, with r²SCAN's change to the finer mesh in its energy", "charge": 0, "stable_for_fermi_levels_eV": [0.0, 1.14], "net_spin_μB": 0, "structure": "One F lies between the sites, with 1 Si at 1.65 Å and 1 Ga at 1.99 Å. One Ga lies 0.72 Å from a 4-fold site of Si, with 1 F at 1.99 Å and 3 Si at 2.35 to 2.36 Å. Those two atoms are 1.99 Å apart.", "energy_eV": {"HSE06": -3954.43}, "of_which_Kumagai_Oba_correction_eV": 0, "nearest_atoms": ["F -0.48 0.56 0.66", "Ga 0.48 -0.56 -0.66", "Si -1.57 1.52 1.44", "Si -1.34 -1.61 -1.71", "Si 1.55 1.25 -1.72", "Si 1.57 -1.64 1.14", "Si 0.05 2.71 2.61", "Si -2.76 -0.13 2.59", "Si -2.72 2.65 -0.24"], "next_state_found": {"method": "HSE06", "higher_by_eV": {"HSE06": 0.5}, "net_spin_μB": 0, "structure": "One F lies between the sites, with 2 Si at 1.73 to 1.79 Å. One Ga lies on a 4-fold site of Si, with 4 Si at 2.35 to 2.39 Å. Those two atoms are 3.34 Å apart. Of the host's other atoms, these have drawn apart: Si–Si from 2.36 to 3.46 Å."}}, {"method": "HSE06", "charge": -1, "stable_for_fermi_levels_eV": null, "net_spin_μB": 1, "structure": "One Ga lies on a 4-fold site of Si, with 4 Si at 2.38 to 2.45 Å and 1 F at 2.86 Å. One F lies between the sites, with 1 Si at 1.87 Å. Those two atoms are 2.86 Å apart. Its largest moments, in μB, are 0.12 on Si.", "energy_eV": {"HSE06": -3951.953}, "of_which_Kumagai_Oba_correction_eV": 0.091}, {"method": "HSE06, with r²SCAN's change to the finer mesh in its energy", "charge": -2, "stable_for_fermi_levels_eV": null, "net_spin_μB": 0, "structure": "One Ga lies on a 4-fold site of Si, with 4 Si at 2.38 to 2.40 Å and 1 F at 2.92 Å. One F lies between the sites, with 2 Si at 1.87 to 2.43 Å. Those two atoms are 2.92 Å apart.", "energy_eV": {"HSE06": -3951.618}, "of_which_Kumagai_Oba_correction_eV": 0.347}], "search": {"charges_tried": [-4, -3, -2, -1, 0, 1, 2], "r2SCAN_relaxations_in_the_small_cell": 361, "r2SCAN_relaxations_in_the_main_cell": 19, "HSE06_relaxations": 5}, "host_crystal": {"lattice": "relaxed in r²SCAN", "primitive_cell_Å": ["0.0000 2.7221 -2.7221", "-2.7221 -2.7221 0.0000", "0.0000 2.7221 2.7221"], "atoms_Å": ["Si -2.0415 0.6805 -2.0416", "Si -0.6805 2.0416 2.0416"], "static_permittivity_in_r2SCAN_xx_yy_zz": [11.7, 11.7, 11.7], "supercells": {"small": {"atoms": 64, "nearest_image_Å": 10.9}, "main": {"atoms": 216, "nearest_image_Å": 16.3, "matrix": [[-3, -6, -3], [-3, 0, 3], [-3, 0, -3]], "k_point": [0.23, -0.23, -0.25]}, "large": {"atoms": 512, "nearest_image_Å": 21.8}}}, "run_times": ["search of many r²SCAN relaxations, four at a time, in the small cell, 11 runs (64 to 65 atoms): 311 to 987 s each on 16 vCPUs (AMD EPYC, Intel Xeon).", "r²SCAN relaxation, in the main cell, 20 runs: 70 to 340 s each on 8 vCPUs (AMD EPYC, Intel Xeon).", "HSE06 band edges, in the primitive cell (2 atoms): 7 s on 32 vCPUs (AMD EPYC).", "r²SCAN band edges, in the primitive cell, 2 runs (2 atoms): 6 to 14 s each on 32 vCPUs (AMD EPYC).", "HSE06 relaxation, in the main cell, 6 runs: 7 to 19 s each on one H100.", "r²SCAN single point, in the main cell on 2×2×2 k-points, 11 runs: 87 to 268 s each on 16 vCPUs (AMD EPYC).", "r²SCAN single point, in the main cell, 4 runs: 79 to 147 s each on 8 vCPUs (Intel Xeon).", "r²SCAN relaxation, in the large cell: 113 s on 32 vCPUs (AMD EPYC).", "r²SCAN relaxation, in the large cell, 2 runs: 10 s each on one H100."]}